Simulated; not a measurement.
{"formula": "Y2MnGa6", "space_group": "Fm-3m", "property": "magnetocrystalline anisotropy and orbital moments", "method": {"name": "r²SCAN with spin–orbit coupling, by second variation with a local stand-in for r²SCAN's exchange–correlation kernel in the spins' response", "program": "dft", "known_error": "We haven't tested its orbital moments against measurements."}, "notes": ["Orbital moments are means over a site's atoms, within atomic spheres, in second variation, and positive where parallel to the atom's spin.", "The finest k-mesh has 216 points, with 99 empty bands and a smearing of 0.1 eV.", "The remaining notes are on the crystal's structure and ground state.", "r²SCAN can give a metal moments that are too large, or that the real one lacks, and can choose the wrong order."], "values": {"anisotropy_constant_MJ_per_m3": null, "spin_magnetisation_T": 0.18, "orbital_moments_μB": {"spins along a": {"Mn": 0.011}}}, "structure": {"cell": {"a": 8.722}, "sites": [["Y", "8c", 0.25, 0.25, 0.25], ["Mn", "4a", 0, 0, 0], ["Ga", "24e", 0.2834, 0, 0]], "relaxed_in": "r²SCAN", "starting_structure": "a calculated one from the Alexandria database"}, "ground_state": {"method": "r²SCAN", "program": "dft", "energy_above_hull_meV_per_atom": 0, "magnetic_order": "ferromagnetic"}, "notes_on_the_results": {"notes": ["Spin–orbit coupling is added to the collinear state by second variation. In r²SCAN the spin moments within atomic spheres are Y −0.03, Mn 2.97, Ga −0.04 μB.", "The crystal and its order are cubic, so to second order in the coupling no direction is favoured. The fourth-order constant that is left isn't calculated. In a metal it is usually some hundredths of a MJ/m³, but can be much more where an atom has a large orbital moment."]}, "run_times": {"this_property": ["r²SCAN single point with force-theorem magnetic anisotropy (9 atoms, 6×6×6 k-mesh, spin-polarised): 27 s on 4 vCPUs (AMD EPYC)."]}}